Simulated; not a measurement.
{"material": "amorphous Sb₂₈Ge₂₃P₁₄Te₃₅", "nominal_atomic_percent": {"Ge": 23.0, "P": 14.0, "Sb": 28.0, "Te": 35.0}, "how_its_cells_were_made": "A learned potential (a NEP) cooled 6 melts of about 100 atoms (starting temperature 1200 K) at 0.7 K/ps, under 0.3 GPa, and another, PET-MAD, annealed them. VASP, in r²SCAN+rVV10 without spin, then relaxed each glass's atoms and volume at 0 K. The melts were cooled under a load, which was chosen to bring six trial glasses near their measured densities. So fast a quench leaves more disorder than a real glass has, and the composition may really crystallise or unmix.", "cell": "Number 1 of 6. One cell's values scatter about the glass's.", "atoms_in_the_cell": {"Ge": 23, "P": 14, "Sb": 28, "Te": 35}, "structure": {"method": "A learned potential's quench, last relaxed in r²SCAN+rVV10 by our DFT code.", "cubic_cell_side_angstrom": 14.525, "positions_angstrom": {"Ge": [[8.99, 3.39, 13.13], [3.82, 9.61, 2.94], [7.91, 10.45, 11.38], [1.18, 13.21, 12.99], [4.15, 8.03, 1.06], [2.17, 0.19, 5.37], [7.46, 6.24, 11.39], [3.44, 8.83, 7.82], [5.27, 9.94, 4.96], [7.36, 6.19, 0.98], [1.57, 3.66, 3.42], [6.39, 8.36, 14.51], [2.01, 6.35, 12.58], [12.37, 7.54, 7.54], [5.54, 3.23, 10.93], [6.97, 12.99, 5.14], [7.41, 1.61, 10.54], [3.91, 6.51, 10.92], [10.05, 6.75, 4.73], [0.8, 13.86, 1.57], [9.93, 6.47, 10.7], [11.03, 3.76, 7.73], [11.9, 9.27, 1.64]], "P": [[6.25, 2.04, 14.43], [6.68, 8.4, 12.09], [4.71, 8.75, 11.15], [11.28, 3.15, 5.35], [0.37, 8.52, 14.41], [7.17, 4.92, 13.37], [4.85, 10.06, 9.36], [5.77, 5.39, 9.99], [7.71, 1.45, 12.91], [5.18, 8.04, 6.41], [2.47, 8.3, 13.92], [11.43, 4.88, 4.06], [5.31, 3.68, 13.28], [11.6, 9.41, 13.76]], "Sb": [[3.67, 10.4, 12.96], [12.83, 0.44, 4.58], [7.25, 10.72, 0.94], [6.39, 12.44, 13.21], [12.03, 12.05, 11.05], [9.43, 10.71, 13.64], [10.19, 3.72, 10.72], [12.55, 5.19, 0.84], [2.2, 4.62, 0.09], [5.53, 2.03, 3.56], [8.98, 13.76, 13.65], [4.78, 14.4, 0.18], [4.14, 3.87, 6.9], [13.77, 5.62, 4.75], [1.71, 10.42, 6.51], [13.81, 3.24, 13.68], [10.69, 13.72, 2.96], [0.06, 10.2, 1.82], [6.88, 5.14, 7.14], [12.42, 12.01, 8.13], [14.43, 1.36, 9.08], [11.8, 1.33, 0.07], [4.59, 5.49, 1.55], [8.89, 2.41, 4.81], [11.03, 6.89, 13.46], [13.03, 4.05, 11.06], [3.43, 14.3, 10.04], [0.55, 6.5, 1.51]], "Te": [[9.79, 11.07, 7.77], [11.84, 1.03, 8.18], [6.22, 13.87, 9.85], [4.07, 11.98, 6.11], [3.01, 0.92, 12.63], [3.3, 2.74, 9.61], [6.76, 14.13, 2.65], [9.53, 13.89, 5.56], [13.38, 12.3, 0.25], [3.68, 5.24, 4.25], [1.8, 8.62, 4.28], [0.86, 2.55, 5.81], [13.78, 14.5, 11.54], [2.97, 11.66, 1.48], [2.26, 6.82, 8.91], [13.63, 9.43, 8.89], [5.02, 1.26, 6.24], [2.97, 1.45, 2.5], [1.05, 13.62, 7.75], [9.81, 6.75, 7.76], [0.32, 12.92, 4.06], [7.74, 10.49, 4.57], [13.17, 6.79, 11.48], [11.02, 11.01, 3.48], [1.92, 11.37, 10.99], [6.78, 8.92, 8.18], [9.87, 3.16, 1.08], [10.17, 9.64, 10.17], [12.87, 8.32, 5.08], [8.27, 2.64, 7.6], [13.65, 1.74, 2.2], [9.92, 13.95, 10.98], [7.79, 5.18, 4.37], [9.87, 7.48, 2.03], [13.66, 5.17, 7.6]]}}, "density": {"method": "The volume that VASP's r²SCAN+rVV10 gave after the learned potential's quench.", "known_error": "It was about 4% under the measured density in 32 chalcogenide glasses and films.", "g_per_cm3": 5.41}, "thermal_conductivity": {"method": "Calculated by the harmonic theory of Allen and Feldman, in r²SCAN+rVV10 without spin, by our plane-wave PAW DFT code. That relaxed the cell's atoms again at its volume, to 0.003 eV/Å, and found its force constants by perturbation theory, at 300 eV and Γ. They were interpolated to 4×4×4 wavevectors. The long-ranged forces of the Born charges are left out in this cell, and the levels there are smeared by 0.05 eV. A mode's diffusivity sums its couplings to the others by the heat flux, and we gave that sum's delta function a Gaussian's standard deviation of 0.35 meV, which is four spacings of the lower half of the modes. The modes have Bose–Einstein statistics, and the structure is frozen at every temperature. Anharmonicity, the long free paths of sound waves, any electrons' heat and a film's interfaces are left out.", "known_error": "It usually reads low, and it failed its check on changes. For about 35 chalcogenide glasses and films at room temperature, it gave a median of about 0.75 of the measured value, and 0.6 to 1.15 for eight in ten. Most bulk selenides read about 0.7, as did Ge₂Sb₂Te₅, the best-measured film, while one laboratory's films and two Te-rich glasses mostly read high. It followed the changes among bulk Ge–Ga–Se glasses, but among like tellurides it did worse than assuming none. Other temperatures are unchecked, and many such glasses soften or crystallise below 600 K.", "at_300_k_w_per_m_k": 0.155, "along_x_y_and_z_at_300_k_w_per_m_k": [0.154, 0.153, 0.16], "by_temperature_w_per_m_k": {"100 K": 0.144, "150 K": 0.151, "200 K": 0.153, "250 K": 0.155, "300 K": 0.155, "400 K": 0.156, "500 K": 0.156, "600 K": 0.157}, "notes_on_the_results": {"cautions": ["Its response to a field was very uneven, or off by over 10% by the program's estimate, so it was run again without the field."]}}, "run_times": ["r²SCAN+rVV10 relaxation, perturbation theory with a field and Allen–Feldman sums in our DFT code (100 atoms): 944 s on 16 vCPUs (AMD EPYC).", "r²SCAN+rVV10 relaxation, perturbation theory and Allen–Feldman sums in our DFT code (100 atoms): 952 s on 16 vCPUs (AMD EPYC)."]}